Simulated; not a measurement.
{"formula": "HfTiAs2Te2", "space_group": "Imm2", "property": "Bader charges", "method": {"name": "r²SCAN, with Bader's analysis of the density", "program": "our DFT code", "known_error": "In our tests on over 100 crystals, our DFT code's and VASP's mean charges of an element differed by 0.01 e in the median, and by about 0.3 e at most, in perchlorates, where our DFT code's match a calculation with all the electrons."}, "notes": ["A Bader charge is not an oxidation state: in a salt it's usually smaller, and in an alloy it also counts how the atoms share the space.", "Our own script averages the atoms' charges, and gives any maximum of the density on a bond between two like atoms of a non-metal or metalloid to those atoms.", "Electrons between the atoms, as in an electride, count as an atom's unless the density has a maximum there.", "The values leave out spin–orbit coupling."], "structure": {"cell": {"a": 3.658, "b": 5.338, "c": 13.165}, "sites": [["Hf", "2a", 0, 0, 0], ["Ti", "2a", 0, 0, 0.237], ["As", "4d", 0, 0.2447, 0.623], ["Te", "2b", 0, 0.5, 0.3252], ["Te", "2b", 0, 0.5, 0.9042]], "relaxed_in": "r²SCAN", "starting_structure": "a calculated one from the Open Quantum Materials Database"}, "values": {"mean_charges_e": {"Hf": 1.68, "Ti": 1.44, "As": -0.84, "Te": -0.72}, "mean_basin_volumes_Å3": {"Hf": 13.9, "Ti": 10.7, "As": 23.2, "Te": 28.7}}, "ground_state": {"method": "r²SCAN", "program": "our DFT code", "energy_above_hull_meV_per_atom": 33, "magnetic_order": "none"}, "run_times": {"this_property": ["Our DFT code, r²SCAN single point with Bader charges (6 atoms, 800 k-points): 65 s on 4 vCPUs (AMD EPYC)."]}}